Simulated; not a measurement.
{"formula": "BiCu2O2(PO4)", "space_group": "Pnma", "property": "magnetic ordering temperature, exchange couplings and magnons", "method": {"name": "r²SCAN+U (U = 3 eV on Cu) fit to collinear orders' energies, with a classical Monte Carlo", "program": "The DFT code and UppASD 6.0.2", "known_error": "Our tests had too few crystals with such spins to give its error."}, "notes": ["These values belong to the calculated collinear order, which may well not be the real one, and another order would have others.", "The couplings are from the energies of collinear orders, with the relaxed crystal held. 23 runs were made, in cells of up to 80 atoms. The k-meshes have 12 to 24 points. The order's distortion, which is averaged out of the structure, is left out of these runs too. It lowers the calculated order, so the model can understate that order's stability and its ordering temperature.", "Without a U, this fit gave KCuF₃ five times its measured temperature, so with spins on Cu its temperatures may be far too high.", "The model leaves out anisotropy, which can hold a collinear order against a small gain.", "The Curie–Weiss temperature is much rougher than an ordering temperature, and can have the wrong sign where couplings compete.", "A coupling's neighbours are the number of such pairs that an atom of its first site has, on average.", "With the same couplings, quantum spins S would have mean-field and Curie–Weiss temperatures (S + 1)/S times as large as these classical ones.", "With a U the couplings and magnons may still be too strong. Classical spins order too low, which can hide that in the temperature.", "An element's sites are numbered as they come in the structure.", "The values leave out spin–orbit coupling.", "The remaining notes are on the crystal's structure and ground state.", "In our tests on ten oxides and oxychlorides of divalent Cu, the gap in r²SCAN with a U missed measured ones by 0.4 eV on average, and was from 1.0 too narrow to 0.4 too wide.", "r²SCAN+U can choose the wrong magnetic order, or give one to a crystal that really has none.", "Where Cu is beyond divalent, the gap and the moments can be false: r²SCAN with a U gave both to LaCuO₃, whose films are paramagnetic metals (Wang et al., arXiv:2504.07369, 2025)."], "caution": "Some of these results are doubtful; see the notes after them.", "structure": {"cell": {"a": 11.819, "b": 5.17, "c": 7.818}, "sites": [["Bi", "4c", 0.1089, 0.25, 0.0247], ["Cu", "4c", 0.4116, 0.25, 0.1851], ["Cu", "4c", 0.4307, 0.25, 0.8175], ["P", "4c", 0.1977, 0.25, 0.4622], ["O", "4c", 0.2333, 0.25, 0.2739], ["O", "4c", 0.3002, 0.25, 0.579], ["O", "8d", 0.0059, 0.5039, 0.8235], ["O", "8d", 0.1239, 0.0031, 0.4933]], "relaxed_in": "r²SCAN+U (U = 3 eV on Cu)", "starting_structure": "a measured one from the Crystallography Open Database"}, "values": {"neel_temperature_K": null, "mean_field_temperature_K": null, "curie_weiss_temperature_K": -88, "model_keeps_the_order": false, "magnon_bandwidth_meV": null, "mean_spins_with_what_they_induce_μB": {"Cu1": 1.0, "Cu2": 1.0}, "chief_couplings": [{"pair": "Cu1–Cu2", "distance_Å": 2.88, "neighbours": 1, "spins": "opposed", "J_meV": -1.97}, {"pair": "Cu1–Cu2", "distance_Å": 3.19, "neighbours": 2, "spins": "half opposed", "J_meV": -3.74}, {"pair": "Cu1–Cu2", "distance_Å": 4.95, "neighbours": 1, "spins": "opposed", "J_meV": -5.14}, {"pair": "Cu1–Cu2", "distance_Å": 6.89, "neighbours": 1, "spins": "parallel", "J_meV": -0.26}, {"pair": "Cu1–Cu1", "distance_Å": 5.17, "neighbours": 2, "spins": "opposed", "J_meV": -3.22}, {"pair": "Cu1–Cu1", "distance_Å": 6.05, "neighbours": 4, "spins": "half opposed", "J_meV": 0.15}, {"pair": "Cu2–Cu2", "distance_Å": 5.17, "neighbours": 2, "spins": "opposed", "J_meV": -4.92}]}, "ground_state": {"method": "r²SCAN+U", "program": "dft", "energy_above_hull_meV_per_atom": 12, "magnetic_order": "antiferromagnetic"}, "notes_on_the_results": {"notes": ["They are fitted to E = −Σ J e·e over pairs of unit vectors, so a positive J favours parallel spins. There are 16 couplings, out to 6.9 Å, which take in those of longer bonds. Of the couplings, 9 are too small to tell from none, and taken as none. The fit misses the energies by 0.17 meV per spin, where those energies span 19 meV per spin.", "All of one atom's couplings add up to: Cu1 +13.3, Cu2 +16.7 meV. In such a sum each counts as positive where it favours this order. In the model, parallel spins lie 19 meV per spin above this order, with the structure held.", "Cooled in UppASD, the model ends in a spiral or canted state, 0.72 meV per spin below this order. That gain is 8.8% of the cooled state's energy. In that state the Cu1–Cu2 pairs at 3.19 Å that are parallel in this order have a mean cosine of −0.22, and the Cu1–Cu2 pairs at 3.19 Å that are opposed in this order have a mean cosine of −0.22.", "In a classical Monte Carlo (UppASD) the cooled state orders at 30 K, against 64 K in mean field. Since that state isn't the collinear order that was calculated, neither of its temperatures is given as a value.", "The remaining notes are on the crystal's structure and ground state.", "In its magnetic order, a distortion shifts atoms by up to 0.01 Å, which is averaged out in the structure that is given."]}, "run_times": {"this_property": ["r²SCAN+U single point, 23 runs (spin-polarised): from 18 s (40 atoms, 24 k-points) to 59 s (80 atoms, 16 k-points) on 16 vCPUs, summing to 16 min.", "UppASD, classical Heisenberg Monte Carlo temperature scan with the model's ground state (16 spins and 72 couplings per cell, supercells of some thousands of spins): 81 s on 16 vCPUs (AMD EPYC).", "Together these used 4.6 vCPU-hours."]}}